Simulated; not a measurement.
{"formula": "BaHgS2", "space_group": "Pmc2_1", "property": "dielectric response", "method": {"name": "r²SCAN perturbation theory for the field, and r²SCAN+rVV10 finite displacements for the vibrations, at 0 K", "program": "dft", "known_error": "In our tests against measurements, in r²SCAN, electronic permittivities of main-group and closed-shell compounds were typically 4% too high (65 crystals), and static ones under 20 were 4% off (85, mostly measured at room temperature)."}, "notes": ["In our tests on crystals that have gaps under 1.5 eV and no Pb or Bi, the electronic permittivity was up to 40% off.", "The indices and the reflectance, at normal incidence, hold well below the gap and above the vibrations, and the polarisability is by Clausius and Mossotti's relation. A single permittivity is a mean over directions, and the single index and the reflectance follow from the mean electronic permittivity. The principal indices are listed lowest first, and the birefringence is their spread.", "Tensors have x along a and y in the plane of a and b, and a Born tensor is that of the atom at its site's listed position, with a row for each direction of the field. An element's sites are numbered in the structure's order.", "The listed frequencies are harmonic, at Γ and transverse, with each degenerate set given once. Stability away from Γ wasn't calculated.", "The static permittivity is for a cell that keeps its shape, so it leaves out any part from a piezoelectric strain.", "The values leave out spin–orbit coupling.", "The remaining notes are on the crystal's structure and ground state.", "The gap in r²SCAN+rVV10 is typically 20 to 30% too narrow, by our tests."], "caution": "Some of these results are doubtful; see the notes after them.", "structure": {"cell": {"a": 4.218, "b": 14.363, "c": 7.337}, "sites": [["Ba", "2a", 0, 0.1015, 0], ["Ba", "2a", 0, 0.3911, 0.3221], ["Hg", "2b", 0.5, 0.142, 0.5035], ["Hg", "2b", 0.5, 0.3523, 0.8395], ["S", "2a", 0, 0.2234, 0.6155], ["S", "2b", 0.5, 0.0159, 0.2745], ["S", "2b", 0.5, 0.262, 0.1067], ["S", "2b", 0.5, 0.4688, 0.6142]], "relaxed_in": "r²SCAN+rVV10", "starting_structure": "a measured one from the Crystallography Open Database"}, "values": {"static_permittivity": 14.5, "electronic_permittivity": 6.12, "ionic_permittivity": 8.37, "refractive_index": 2.47, "principal_refractive_indices": [2.454, 2.475, 2.493], "birefringence": 0.039, "reflectance_below_the_gap": 0.18, "electronic_polarisability_Å3_per_formula_unit": 16.7, "static_permittivity_tensor": [[16.9, 0, 0], [0, 13.3, 0], [0, 0, 13.3]], "electronic_permittivity_tensor": [[6.02, 0, 0], [0, 6.13, 0], [0, 0, 6.22]], "born_charges_e": [{"site": "Ba1", "mean": 2.58, "tensor": [[2.78, 0, 0], [0, 2.43, 0.45], [0, -0.58, 2.51]]}, {"site": "Ba2", "mean": 2.7, "tensor": [[2.66, 0, 0], [0, 2.69, -0.58], [0, 0.47, 2.75]]}, {"site": "Hg1", "mean": 2.49, "tensor": [[3.24, 0, 0], [0, 2.18, 0.47], [0, 0.53, 2.06]]}, {"site": "Hg2", "mean": 1.63, "tensor": [[0.87, 0, 0], [0, 1.97, -0.31], [0, -0.36, 2.06]]}, {"site": "S1", "mean": -2.79, "tensor": [[-3.78, 0, 0], [0, -2.43, -0.32], [0, -0.31, -2.15]]}, {"site": "S2", "mean": -2.45, "tensor": [[-2.22, 0, 0], [0, -2.39, -0.09], [0, -0.38, -2.73]]}, {"site": "S3", "mean": -2.05, "tensor": [[-1.77, 0, 0], [0, -2.09, -0.02], [0, 0.05, -2.29]]}, {"site": "S4", "mean": -2.12, "tensor": [[-1.78, 0, 0], [0, -2.35, 0.2], [0, -0.05, -2.21]]}], "infrared_active_frequencies_cm-1": [24, 36, 39, 44, 47, 51, 52, 54, 58, 63, 64, 76, 78, 82, 98, 105, 106, 151, 158, 163, 165, 171, 173, 174, 195, 202, 204, 207, 216, 220, 238, 254, 298, 310, 327, 353, 355], "permittivity_that_each_adds": [0.7, 0.04, 0.37, 0.0, 0.22, 0.09, 0.0, 0.25, 0.03, 0.22, 0.41, 0.0, 0.0, 0.04, 0.07, 0.18, 0.24, 0.12, 0.38, 1.91, 0.18, 1.12, 0.44, 0.35, 0.31, 0.07, 0.11, 0.13, 0.01, 0.02, 0.08, 0.11, 0.04, 0.0, 0.0, 0.09, 0.06], "other_optical_frequencies_cm-1": [23, 37, 70, 85, 145, 154, 167, 206], "highest_polar_longitudinal_frequency_cm-1": 363}, "ground_state": {"method": "r²SCAN+rVV10", "program": "dft", "energy_above_hull_meV_per_atom": 0, "magnetic_order": "none"}, "notes_on_the_results": {"notes": ["The least direct gap is only 1.49 eV in r²SCAN+rVV10, whose gaps are usually too narrow, so the electronic permittivity and the figures that grow with it may be too large. In our tests r²SCAN's ε∞ was 7% above measurement in GaAs, but 29% in Cu₂O, whose band edge has d states.", "Of the 8.37 that the ions add to the mean permittivity, 1.91 comes from the vibration at 163 cm⁻¹ (kinetic energy 76% S and 22% Ba), 1.12 from that at 171 cm⁻¹ (87% S) and 0.70 from that at 24 cm⁻¹ (75% Hg and 16% Ba). The polar vibrations' mean frequency, weighted by what each adds and taken over inverse squares, is 63 cm⁻¹.", "The lowest optical vibration's kinetic energy is 93% Hg, and the highest one's 81% S and 19% Hg."]}, "run_times": {"this_property": ["r²SCAN+rVV10 finite-difference Γ-point phonons with their ground state (16 atoms, 60 k-points): 3.3 min on 16 vCPUs (AMD EPYC).", "r²SCAN DFPT permittivity and Born charges with their ground state (16 atoms, 60 k-points, further k-points of its own for the field's response): 55 s on 16 vCPUs (AMD EPYC).", "Together these used 67 vCPU-minutes."]}}